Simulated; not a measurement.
{"material": "Sb(0001) on HfGeO₄(001) (scheelite structure)", "family": "metal films on oxides and halides", "design": {"metal": "Sb(0001)", "substrate": "HfGeO4(001)"}, "interface": "Sb(0001) on HfGeO₄(001) (scheelite structure)", "metal_structure": "α-arsenic", "model": "A clean film on a clean face, at 0 K. It is strained to a common cell with at least six of its atoms to a layer, and never to a smaller one or a multiple of that, even where the two lattices match, so it usually meets the face at many different sites. The work of adhesion is the work to part them, or twice the metal's surface energy if that is less. The contact angle follows from it by the Young–Dupré equation.", "method": "r²SCAN+rVV10 with PAW at 450 eV, in the DFT code. The learned potential PET-MAD searched for the face's reconstruction and the film's placing, and DFT relaxed the lowest that it found, with the ceramic's lower half held and the film's outer layers rigid. There is no dipole correction. Each material's crystal and surface energy, and an insulator's band edges, were calculated once beforehand, and aren't among this design's timed runs.", "check_against_measurements": {"summary": "The work of adhesion was compared with published wetting, mostly read at second hand (Harding 1970, Ogino 1973, Li 1992, Gladkikh 2015, and others). Nearly all is of liquid drops, whose works were divided by 0.78, the median ratio of the liquids' measured tensions to the calculated surface energies. On 46 pairs, changes were 0.73 J/m² off, against 0.84 for predicting none, but changes of substrate alone were no better than predicting none, and Fe, Co and Ni on silica came out about 1 J/m² too low. So the least change is supported only for a change of metal. A single contact angle, fitted to all pairs, does better, at 0.60. Pairs that reacted in the laboratory were left out, though some are allowed here, such as Ti on MgO. The angle was not scored, and the height and the barrier are unchecked. Three pairs that were found later, on Y₂O₃ and BaTiO₃, were missed by 0.4 to 0.6 J/m², and leave those figures nearly as they are. Only 16 of the listed crystals were compared, so the rest are unchecked, as are films of Sb, Bi and compounds.", "properties": {"work of adhesion": {"bar": "missed, with an error in a change of 0.73 J/m² where at most 0.45 was allowed, and 73% of signs right where 80% were needed", "least_change_taken_as_resolved": "0.8 J/m²"}}, "failed": {"a work of adhesion's change between two substrates": "an error in a change of 0.68 J/m², against a bar of 0.45 and 0.60 for predicting no change"}}, "warnings": ["To fit the cell, the film is strained by over 7% in one direction, far more than a thick film would hold. The work to part is that strained film's, while the metal's surface energy, which sets the contact angle and caps the work of adhesion, is the unstrained one."], "work_of_adhesion_J_per_m2": 0.33, "work_to_part_J_per_m2": 0.33, "work_to_part_before_sides_relax_J_per_m2": 0.34, "work_to_part_by_PET_MAD_J_per_m2": 0.17, "given_back_as_sides_relax_J_per_m2": {"film": 0.01, "ceramic": 0.0}, "contact_angle_degrees": 84, "metal_surface_energy_J_per_m2": 0.3, "ceramic_surface_energy_mean_of_both_faces_J_per_m2": 1.44, "first_layer_above_highest_ceramic_atom_angstrom": 2.82, "first_layer_to_nearest_ceramic_atom": {"Sb–O": {"least_angstrom": 3.27, "mean_angstrom": 3.44, "film_atoms": 6, "film_atoms_near_the_least": 5, "near_means_within_angstrom": 0.35}, "Sb–Hf": {"least_angstrom": 4.11, "mean_angstrom": 4.24, "film_atoms": 6, "film_atoms_near_the_least": 6, "near_means_within_angstrom": 0.35}, "Sb–Ge": {"least_angstrom": 3.91, "mean_angstrom": 4.04, "film_atoms": 6, "film_atoms_near_the_least": 6, "near_means_within_angstrom": 0.35}}, "in_the_top_angstrom_of_a_cell_of_the_bare_face": "2 O, 1 Ge and 1 Hf", "area_angstrom2": 93.9, "film_principal_strains": [0.0556, -0.0858], "angle_as_laid_between_film_shortest_in_plane_bond_and_face_shortest_repeat_degrees": 11.3, "k_mesh": [4, 2, 1], "electron_barrier_with_HSE06_edges_eV": 1.9, "ceramic_HSE06_gap_on_its_mesh_eV": 6.27, "barrier_range_over_the_middle_atoms_eV": 0.21, "barrier_definition": "The bulk's HSE06 conduction edge, lined up on the electrostatic potential at the slab's middle atoms, less the slab's r²SCAN+rVV10 Fermi level. The range is the span of those atoms' line-ups. That span is between single sites of a thin, relaxed slab, and isn't the mean's error. In 173 test designs the innermost atoms alone moved the mean by at most about 0.25 eV.", "bulk_HSE06_and_r2SCAN_edges_seconds_on_16_CPUs": 67, "crystals": ["HfGeO₄ is indexed in I41/a, with a = 4.846 Å, c = 10.479 Å, as DFT relaxed it. It started from the Crystallography Open Database's entry 1001684, which PET-MAD relaxed first.", "Sb is indexed in R-3m, with a = 4.328 Å, c = 11.344 Å, as DFT relaxed it. It started from the Crystallography Open Database's entry 9009655, which PET-MAD relaxed first."], "structure_relaxed_by_PET_MAD": {"cell_angstrom": [[4.846, 4.846, 0.0], [-9.691, 9.691, 0.0], [0.0, 0.0, 32.925]], "elements": ["O", "O", "O", "O", "O", "O", "O", "O", "Hf", "Hf", "Hf", "Hf", "Ge", "Ge", "Ge", "Ge", "O", "O", "O", "O", "O", "O", "O", "O", "O", "O", "O", "O", "O", "O", "O", "O", "Ge", "Ge", "Ge", "Ge", "Hf", "Hf", "Hf", "Hf", "O", "O", "O", "O", "O", "O", "O", "O", "O", "O", "O", "O", "O", "O", "O", "O", "Hf", "Hf", "Hf", "Hf", "Ge", "Ge", "Ge", "Ge", "O", "O", "O", "O", "O", "O", "O", "O", "O", "O", "O", "O", "O", "O", "O", "O", "Hf", "Hf", "Hf", "Hf", "Ge", "Ge", "Ge", "Ge", "O", "O", "O", "O", "O", "O", "O", "O", "Sb", "Sb", "Sb", "Sb", "Sb", "Sb", "Sb", "Sb", "Sb", "Sb", "Sb", "Sb", "Sb", "Sb", "Sb", "Sb", "Sb", "Sb", "Sb", "Sb", "Sb", "Sb", "Sb", "Sb", "Sb", "Sb", "Sb", "Sb", "Sb", "Sb", "Sb", "Sb", "Sb", "Sb", "Sb", "Sb"], "positions_angstrom": [[-3.8, 6.029, 5.5], [-3.8, 10.874, 5.5], [1.046, 1.183, 5.5], [1.046, 6.029, 5.5], [-1.046, 8.507, 5.5], [-5.892, 8.507, 5.5], [-5.892, 13.353, 5.5], [-1.046, 3.662, 5.5], [-2.423, 9.691, 6.467], [-7.268, 9.691, 6.467], [2.423, 4.845, 6.467], [-2.423, 4.845, 6.467], [-4.846, 7.268, 6.219], [-4.846, 12.114, 6.219], [-0.0, 2.422, 6.219], [-0.0, 7.268, 6.219], [-3.606, 8.15, 7.172], [-3.606, 12.995, 7.172], [1.24, 3.304, 7.172], [1.24, 8.15, 7.172], [-1.24, 6.387, 7.172], [-6.086, 6.387, 7.172], [-6.086, 11.232, 7.172], [-1.24, 1.541, 7.172], [-1.326, 8.852, 8.188], [-6.171, 8.852, 8.188], [3.52, 4.006, 8.188], [-1.326, 4.006, 8.188], [-3.52, 5.685, 8.188], [-3.52, 10.53, 8.188], [-8.366, 10.53, 8.188], [1.326, 5.685, 8.188], [-0.0, 9.691, 9.004], [-4.846, 9.691, 9.004], [4.846, 4.846, 9.004], [-0.0, 4.846, 9.004], [-2.423, 7.268, 9.004], [-2.423, 12.114, 9.004], [2.423, 2.423, 9.004], [2.423, 7.268, 9.004], [-0.836, 6.145, 9.866], [-5.682, 6.145, 9.866], [-5.682, 10.991, 9.866], [-0.836, 1.3, 9.866], [-4.01, 8.392, 9.866], [-4.01, 13.237, 9.866], [0.836, 3.546, 9.866], [0.836, 8.392, 9.866], [-3.26, 6.16, 10.815], [-3.26, 11.005, 10.813], [-8.105, 11.005, 10.814], [1.586, 6.16, 10.816], [-1.588, 8.374, 10.816], [-6.433, 8.374, 10.816], [3.258, 3.527, 10.815], [-1.588, 3.528, 10.813], [-4.846, 7.267, 11.63], [-4.845, 12.111, 11.628], [-0.002, 2.419, 11.629], [-0.002, 7.265, 11.63], [-2.427, 4.842, 11.644], [-2.424, 9.689, 11.646], [-7.269, 9.69, 11.646], [2.42, 4.842, 11.645], [-1.104, 5.688, 12.475], [-1.102, 10.536, 12.476], [-5.948, 10.536, 12.478], [3.743, 5.688, 12.476], [-3.746, 8.845, 12.478], [-8.592, 8.844, 12.475], [1.097, 3.998, 12.475], [-3.748, 3.998, 12.477], [-3.667, 6.389, 13.517], [-3.667, 11.236, 13.504], [1.18, 1.541, 13.51], [1.178, 6.385, 13.518], [-1.186, 8.145, 13.513], [-6.027, 8.15, 13.517], [-6.032, 12.994, 13.514], [-1.189, 3.297, 13.505], [-0.006, 9.689, 14.174], [-4.845, 9.695, 14.175], [-4.848, 14.535, 14.17], [-0.012, 4.84, 14.169], [-2.426, 7.267, 14.45], [-2.426, 12.111, 14.441], [-7.274, 12.113, 14.445], [2.419, 7.267, 14.446], [-3.47, 8.513, 15.196], [-8.318, 8.508, 15.187], [1.362, 3.659, 15.187], [-3.475, 3.662, 15.191], [-1.381, 6.022, 15.192], [-1.381, 10.871, 15.19], [-6.222, 10.878, 15.193], [3.47, 6.028, 15.192], [-7.004, 14.139, 18.044], [-3.021, 15.018, 18.037], [-10.285, 17.443, 18.026], [-6.177, 18.237, 18.038], [-13.458, 20.666, 18.03], [-9.428, 21.425, 18.03], [-3.864, 17.341, 19.613], [-4.661, 13.294, 19.597], [-7.088, 20.569, 19.573], [-7.902, 16.532, 19.514], [-10.325, 23.796, 19.517], [-11.133, 19.771, 19.589], [-5.709, 15.5, 22.134], [-6.516, 11.462, 22.134], [-8.939, 18.73, 22.134], [-9.747, 14.692, 22.134], [-12.17, 21.961, 22.134], [-12.977, 17.923, 22.134], [-7.324, 13.885, 23.644], [-3.286, 14.692, 23.644], [-10.554, 17.115, 23.644], [-6.516, 17.923, 23.644], [-13.785, 20.346, 23.644], [-9.747, 21.153, 23.644], [-4.094, 17.115, 25.915], [-4.901, 13.077, 25.915], [-7.324, 20.346, 25.915], [-8.132, 16.308, 25.915], [-10.554, 23.576, 25.915], [-11.362, 19.538, 25.915], [-5.709, 15.5, 27.425], [-6.516, 11.462, 27.425], [-8.939, 18.73, 27.425], [-9.747, 14.692, 27.425], [-12.17, 21.961, 27.425], [-12.977, 17.923, 27.425]]}, "structure_relaxed_by_DFT": {"cell_angstrom": [[4.846, 4.846, 0.0], [-9.691, 9.691, 0.0], [0.0, 0.0, 32.925]], "elements": ["O", "O", "O", "O", "O", "O", "O", "O", "Hf", "Hf", "Hf", "Hf", "Ge", "Ge", "Ge", "Ge", "O", "O", "O", "O", "O", "O", "O", "O", "O", "O", "O", "O", "O", "O", "O", "O", "Ge", "Ge", "Ge", "Ge", "Hf", "Hf", "Hf", "Hf", "O", "O", "O", "O", "O", "O", "O", "O", "O", "O", "O", "O", "O", "O", "O", "O", "Hf", "Hf", "Hf", "Hf", "Ge", "Ge", "Ge", "Ge", "O", "O", "O", "O", "O", "O", "O", "O", "O", "O", "O", "O", "O", "O", "O", "O", "Hf", "Hf", "Hf", "Hf", "Ge", "Ge", "Ge", "Ge", "O", "O", "O", "O", "O", "O", "O", "O", "Sb", "Sb", "Sb", "Sb", "Sb", "Sb", "Sb", "Sb", "Sb", "Sb", "Sb", "Sb", "Sb", "Sb", "Sb", "Sb", "Sb", "Sb", "Sb", "Sb", "Sb", "Sb", "Sb", "Sb", "Sb", "Sb", "Sb", "Sb", "Sb", "Sb", "Sb", "Sb", "Sb", "Sb", "Sb", "Sb"], "positions_angstrom": [[-3.8, 6.029, 5.5], [-3.8, 10.874, 5.5], [1.046, 1.183, 5.5], [1.046, 6.029, 5.5], [-1.046, 8.507, 5.5], [-5.892, 8.507, 5.5], [-5.892, 13.353, 5.5], [-1.046, 3.662, 5.5], [-2.423, 9.691, 6.467], [-7.268, 9.691, 6.467], [2.423, 4.845, 6.467], [-2.423, 4.845, 6.467], [-4.846, 7.268, 6.219], [-4.846, 12.114, 6.219], [0.0, 2.422, 6.219], [0.0, 7.268, 6.219], [-3.606, 8.15, 7.172], [-3.606, 12.995, 7.172], [1.24, 3.304, 7.172], [1.24, 8.15, 7.172], [-1.24, 6.387, 7.172], [-6.086, 6.387, 7.172], [-6.086, 11.232, 7.172], [-1.24, 1.541, 7.172], [-1.326, 8.852, 8.188], [-6.171, 8.852, 8.188], [3.52, 4.006, 8.188], [-1.326, 4.006, 8.188], [-3.52, 5.685, 8.188], [-3.52, 10.53, 8.188], [-8.366, 10.53, 8.188], [1.326, 5.685, 8.188], [-0.0, 9.691, 9.004], [-4.846, 9.691, 9.004], [4.846, 4.846, 9.004], [-0.0, 4.846, 9.004], [-2.423, 7.268, 9.004], [-2.423, 12.114, 9.004], [2.423, 2.423, 9.004], [2.423, 7.268, 9.004], [-0.836, 6.145, 9.866], [-5.682, 6.145, 9.866], [-5.682, 10.991, 9.866], [-0.836, 1.3, 9.866], [-4.01, 8.392, 9.866], [-4.01, 13.237, 9.866], [0.836, 3.546, 9.866], [0.836, 8.392, 9.866], [-3.26, 6.159, 10.803], [-3.26, 11.004, 10.797], [-8.105, 11.004, 10.8], [1.586, 6.159, 10.805], [-1.587, 8.376, 10.801], [-6.433, 8.377, 10.805], [3.258, 3.531, 10.802], [-1.588, 3.532, 10.797], [-4.846, 7.268, 11.654], [-4.846, 12.113, 11.648], [-0.003, 2.42, 11.648], [-0.003, 7.266, 11.653], [-2.427, 4.842, 11.646], [-2.424, 9.691, 11.646], [-7.269, 9.692, 11.65], [2.42, 4.843, 11.651], [-1.1, 5.681, 12.462], [-1.098, 10.529, 12.463], [-5.943, 10.531, 12.465], [3.749, 5.681, 12.464], [-3.749, 8.853, 12.465], [-8.597, 8.852, 12.463], [1.091, 4.004, 12.462], [-3.753, 4.005, 12.465], [-3.674, 6.39, 13.491], [-3.67, 11.237, 13.47], [1.181, 1.538, 13.482], [1.174, 6.382, 13.498], [-1.18, 8.143, 13.487], [-6.023, 8.151, 13.498], [-6.031, 12.998, 13.49], [-1.188, 3.297, 13.472], [-0.006, 9.688, 14.198], [-4.839, 9.698, 14.197], [-4.846, 14.537, 14.194], [-0.017, 4.836, 14.192], [-2.427, 7.268, 14.44], [-2.429, 12.108, 14.43], [-7.273, 12.112, 14.436], [2.421, 7.27, 14.438], [-3.455, 8.522, 15.16], [-8.31, 8.506, 15.153], [1.36, 3.652, 15.151], [-3.466, 3.665, 15.16], [-1.401, 6.009, 15.153], [-1.4, 10.858, 15.149], [-6.221, 10.88, 15.16], [3.465, 6.028, 15.158], [-6.985, 14.119, 18.023], [-3.064, 15.035, 18.004], [-10.282, 17.466, 17.956], [-6.137, 18.247, 17.95], [-13.463, 20.666, 17.956], [-9.422, 21.398, 17.969], [-3.88, 17.352, 19.586], [-4.654, 13.272, 19.567], [-7.065, 20.563, 19.495], [-7.889, 16.554, 19.422], [-10.337, 23.798, 19.429], [-11.15, 19.771, 19.527], [-5.696, 15.51, 22.047], [-6.503, 11.472, 22.047], [-8.926, 18.74, 22.047], [-9.734, 14.702, 22.047], [-12.157, 21.971, 22.047], [-12.964, 17.933, 22.047], [-7.311, 13.895, 23.557], [-3.273, 14.702, 23.557], [-10.542, 17.125, 23.557], [-6.504, 17.933, 23.557], [-13.772, 20.356, 23.557], [-9.734, 21.163, 23.557], [-4.081, 17.125, 25.828], [-4.888, 13.087, 25.828], [-7.311, 20.356, 25.828], [-8.119, 16.317, 25.828], [-10.542, 23.586, 25.828], [-11.349, 19.548, 25.828], [-5.696, 15.51, 27.339], [-6.503, 11.472, 27.339], [-8.926, 18.74, 27.339], [-9.734, 14.702, 27.339], [-12.157, 21.971, 27.339], [-12.964, 17.933, 27.339]]}, "run_times": ["search of a film's placings with PET-MAD (132 atoms): 96 s on 16 vCPUs (AMD EPYC).", "r²SCAN+rVV10 relaxation of a slab, 5 runs (36 to 132 atoms): 26 to 332 s each on 16 vCPUs (AMD EPYC).", "r²SCAN+rVV10 levels of a slab (132 atoms): 177 s on 16 vCPUs (Intel Xeon)."]}